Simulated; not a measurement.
{"formula": "Gd5Mo2O12", "space_group": "P1", "property": "Mössbauer parameters", "of": {"nucleus": "155Gd"}, "method": {"name": "r²SCAN", "program": "dft", "known_error": "In our tests its isomer shifts missed 17 measured ones by 0.02 mm/s on average, of a range of 0.7."}, "notes": ["The parameters are for atoms at rest. Velocities are for the γ ray of 86.5 keV. They are calculated without the U, on the structure and in the magnetic order that r²SCAN+U gave. The coupling is eQVzz, for the ground level's tabulated quadrupole moment Q of +1270 mb (Stone, IAEA, INDC(NDS)-0833, 2021). A site's number counts its element's sites in the structure's order.", "The isomer shift is against a source in SmPd₃, from the density at the nucleus by a straight line that is fitted to the measured shifts of 17 sites. Thirteen of those sites are in closely related silicides, and none is in an oxide. In our tests on three metals, Vzz was 0.4 to 1.6 times the measured one.", "Spin–orbit coupling is left out, which can move the gradients at and beside Gd. In our tests it moved some heavy elements' by next to nothing, and Bi's in Bi₂Se₃ by over half.", "The gradients are those of the magnetic state, whose order, uneven filling of the orbitals or slight distortion can give a site a gradient or an asymmetry that the structure's symmetry forbids.", "Where the asymmetry is near 1, the signs and Vzz's axis say little.", "The remaining notes are on the crystal's structure and ground state.", "The gap in r²SCAN+U may be too narrow, but a U on Mo or W can also open a gap in a crystal that is really a metal.", "r²SCAN+U can choose the wrong magnetic order, or give one to a crystal that really has none.", "With a U, an order of the d orbitals can distort a crystal far more than it really does."], "caution": "The crystal's structure or ground state is in some doubt; see the notes after the results.", "values": {"sites": {"Gd1": {"isomer_shift_mm_per_s": 0.53, "quadrupole_coupling_mm_per_s": 2.61, "Vzz_1e21_V_per_m2": 5.92, "asymmetry": 1.0}, "Gd2": {"isomer_shift_mm_per_s": 0.53, "quadrupole_coupling_mm_per_s": -2.26, "Vzz_1e21_V_per_m2": -5.15, "asymmetry": 0.72, "Vzz_axis": "at 42° to its shortest bond (to O)"}, "Gd3": {"isomer_shift_mm_per_s": 0.52, "quadrupole_coupling_mm_per_s": 6.77, "Vzz_1e21_V_per_m2": 15.4, "asymmetry": 0.63, "Vzz_axis": "along a"}, "Gd4": {"isomer_shift_mm_per_s": 0.53, "quadrupole_coupling_mm_per_s": -3.1, "Vzz_1e21_V_per_m2": -7.05, "asymmetry": 0.46, "Vzz_axis": "at 30° to its shortest bond (to O)"}, "Gd5": {"isomer_shift_mm_per_s": 0.53, "quadrupole_coupling_mm_per_s": 2.62, "Vzz_1e21_V_per_m2": 5.95, "asymmetry": 0.25, "Vzz_axis": "at 45° to its shortest bond (to O)"}}, "mean_isomer_shift_mm_per_s": 0.53}, "structure": {"cell": {"a": 5.845, "b": 6.864, "c": 7.565, "alpha": 106.05, "beta": 90.11, "gamma": 115.11}, "sites": [["Gd", "1a", 0, 0, 0], ["Gd", "1a", 0.0005, 0.9864, 0.4656], ["Gd", "1a", 0.3074, 0.6113, 0.1365], ["Gd", "1a", 0.6128, 0.2226, 0.2793], ["Gd", "1a", 0.6225, 0.2349, 0.8144], ["Mo", "1a", 0.0944, 0.6101, 0.6397], ["Mo", "1a", 0.5468, 0.6109, 0.6338], ["O", "1a", 0.2115, 0.9195, 0.2139], ["O", "1a", 0.214, 0.9248, 0.7174], ["O", "1a", 0.3116, 0.6107, 0.8372], ["O", "1a", 0.3201, 0.6096, 0.4409], ["O", "1a", 0.4036, 0.2975, 0.06], ["O", "1a", 0.4081, 0.2777, 0.5603], ["O", "1a", 0.7171, 0.9235, 0.2169], ["O", "1a", 0.7402, 0.9443, 0.7242], ["O", "1a", 0.8172, 0.6109, 0.8151], ["O", "1a", 0.8228, 0.6109, 0.4552], ["O", "1a", 0.8991, 0.2955, 0.5571], ["O", "1a", 0.9042, 0.3044, 0.0663]], "relaxed_in": "r²SCAN+U (U = 2.7 eV on Mo)", "starting_structure": "a guess, made by putting other elements into another crystal's structure, and relaxing or resizing it with learned potentials"}, "ground_state": {"method": "r²SCAN+U", "program": "dft", "energy_above_hull_meV_per_atom": 0, "magnetic_order": "ferrimagnetic", "kind_of_order_is_decided_in_this_method": false}, "notes_on_the_results": {"notes": ["At Gd1 the asymmetry is so near 1 that the quadrupole coupling and Vzz have no sign.", "No hyperfine field is given, since in our tests at Eu and Gd its contact part was 3 to 8 times the whole measured field.", "The remaining notes are on the crystal's structure and ground state.", "The crystal's structure is within 0.1 Å of space group C2.", "The crystal's relaxation began in space group C2/m with 19 atoms in the primitive cell, and didn't keep that symmetry.", "The magnetic order is undecided, since the lowest states are too close to rank with confidence.", "Against the structure on which the magnetic orders were first compared, the lowest one's relaxation strains the crystal by up to 3.3% and shifts atoms by up to 0.13 Å.", "The electrons with a U may settle in several states, and this is the lowest that a search found in this cell.", "A U works against bonds between atoms of Mo or W, and favours moments in their place: in our tests with r²SCAN, it removed the pairs of MoO₂'s measured structure, and took the real La₂Mo₂O₇ from 9 to 67 meV per atom above the hull. Here such atoms have moments and lie near enough to bond, so those moments, the structure and any gap may be false."]}, "run_times": {"this_property": ["r²SCAN single point, 2 runs (19 atoms, spin-polarised): 53 s (48 k-points) and 2.2 min (160 k-points) on 16 vCPUs (AMD EPYC).", "r²SCAN single point with electric field gradients (19 atoms, 160 k-points, spin-polarised): 3.3 min on 16 vCPUs (Intel Xeon).", "Together these used 1.7 vCPU-hours."]}}